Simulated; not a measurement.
{"formula": "Cs2PtI2Cl4", "space_group": "I4/mmm", "property": "refractive index and optical absorption", "method": {"name": "r²SCAN+rVV10 by independent particles, moved to HSE06's gap, without excitons, local fields, phonons or spin–orbit coupling", "program": "dft", "known_error": "In our tests on 54 crystals with direct gaps over 1.2 eV, it missed the refractive index measured below the gap by 3% on average, while Abbe numbers were about a quarter too high, and absorption near the edge was often only half the measured."}, "notes": ["If p, d or f levels of Pt and I form a band edge, spin–orbit coupling mixes them, which can shrink the spread between polarisations.", "The onsets share the error of HSE06's gap. We have no test on such crystals, and in our tests on nine compounds of Pd, Pt or Ir without moments, none an oxide, fluoride or chloride, HSE06 missed the measured gap by 0.3 eV on average, either way.", "Coordinates of k are in the reciprocal axes of the conventional cell.", "The remaining notes are on the crystal's structure and ground state.", "The ground state's two gaps alone don't show whether spin–orbit coupling has inverted the bands.", "With spin–orbit coupling a gap in r²SCAN+rVV10 is usually too narrow, unless the bands are inverted, so it needn't be nearer the real one than the gap without."], "caution": "Some of these results are doubtful; see the notes after them.", "structure": {"cell": {"a": 8.085, "c": 8.795}, "sites": [["Cs", "4d", 0, 0.5, 0.25], ["Pt", "2a", 0, 0, 0], ["I", "4e", 0, 0, 0.3342], ["Cl", "8h", 0.2028, 0.2028, 0]], "relaxed_in": "r²SCAN+rVV10", "starting_structure": "a calculated one, made by putting other elements into a structure from the Materials Project or the Crystallography Open Database and relaxing it with the learned potential PET-OMat"}, "values": {"refractive_index_at_long_wavelengths": 3.78, "electronic_permittivity": 20.1, "refractive_index_at_589_nm": 1.52, "refractive_index_at_589_nm_by_polarisation": {"across c": 2.1, "along c": 0.36}, "birefringence_at_long_wavelengths": 5.127, "birefringence_at_589_nm": 1.739, "abbe_number": null, "onset_of_direct_absorption_at_1_per_μm_eV": 0.8, "onset_above_band_gap_eV": 0.2, "onset_of_direct_absorption_at_10_per_μm_eV": 0.84, "direct_absorption_at_589_nm_per_μm": 25, "efficiency_of_an_ideal_solar_cell_0.5_μm_thick_by_direct_absorption_percent": 16.6}, "ground_state": {"method": "r²SCAN+rVV10", "program": "dft", "energy_above_hull_meV_per_atom": 30, "magnetic_order": "none"}, "notes_on_the_results": {"notes": ["Every transition is moved up by 0.31 eV, which makes the least direct gap 0.80 eV, as in HSE06. The band gap in HSE06 is 0.60 eV, and without phonons nothing is absorbed between the two.", "The transition across r²SCAN+rVV10's least direct gap, at the zone-boundary point k = (0, 0, 1), is allowed: its Kane energy 2|p|²/m is 8.39 eV, as a mean over polarisations (0.00 across c and 25 along c).", "Some polarisation reaches 1 per μm at 0.80 eV, and at 1.12 eV all of them do, a spread of 0.32 eV. By axis, it is first reached at 1.12 eV across c and 0.80 eV along c.", "Up to 8 eV, the mean ε₂, smoothed by 0.1 eV, has 6 peaks, of which the lowest in energy and the most prominent are 67 at 0.9 eV, 4.1 at 3.8 eV, 5.1 at 6.1 eV and 4.6 at 7.9 eV.", "Light of 589 nm lies above the direct gap, so the index there is the real part of a complex one, which we haven't tested and which can change fast with the wavelength. The mean index doesn't rise from 656 nm to 486, where it is 1.55 and 1.55, so it has no Abbe number.", "The mean indices, the absorption, its onsets and the efficiency are from n and k averaged over the three principal polarisations, whose permittivities are the eigenvalues of the complex tensor. The electronic permittivity is the mean of those eigenvalues in the static limit, and so needn't be the mean index squared. At 589 nm the three polarisations have indices of 0.36, 2.10 and 2.10, and coefficients 4πk/λ of 74, 0.94 and 0.94 per μm. Where the polarisations differ much, a real film or powder can be far from their mean, depending on its grains' size and orientation. For the first polarisation, ε₁ is negative, and a flat face would reflect 90% of the light, so the coefficient says how fast light dies away inside the crystal, and not how much of a beam is absorbed. Strong transitions at lower photon energies push at least one polarisation's ε₁ near or below zero there. Local fields and those transitions' lifetimes would move and weaken that resonance, so the values at this wavelength are only rough.", "Sunlight (AM1.5G) offers 62.1 mA/cm² above the band gap of 0.60 eV, of which a film 500 nm thick on a mirror, with no reflection at its front, absorbs 54.4 by direct transitions. With only the radiative loss of a perfect absorber with that gap, a film's efficiency would be 16.6%.", "Spin–orbit coupling, which is left out, narrows the least direct gap by 0.11 eV, and may move the onsets by as much.", "The remaining notes are on the crystal's structure and ground state.", "Started from a learned potential's guess instead, DFT relaxes the crystal into another form, with space group I4/mmm and 32.32 Å³ per atom, which is 22 meV per atom lower, and which the energy above the hull doesn't count.", "In r²SCAN+rVV10, a gap as narrow as this crystal's is often half the real one, or less."]}, "run_times": {"this_property": ["HSE06 single point with band energies (9 atoms, 75 k-points, bands at 3 k-points): 22 s on 16 vCPUs (Intel Xeon 6975P-C).", "HSE06 single point (9 atoms, 75 k-points): 15 s on 16 vCPUs (Intel Xeon).", "r²SCAN+rVV10 single point with independent-particle optics (9 atoms, 5×5×5 k-mesh, 105 bands, k·p interpolation between the k-points): 48 s on 4 vCPUs (Intel Xeon).", "r²SCAN+rVV10 single point with independent-particle optics (9 atoms, 5×5×5 k-mesh, 1 k-point for the optics, 18 empty bands): 23 s on 4 vCPUs (Intel Xeon).", "Together these used 15 vCPU-minutes."]}}